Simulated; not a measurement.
{"formula": "Y2Mo2O7", "space_group": "I4_1/a", "property": "quasiparticle band gap", "method": {"name": "G₀W₀ from r²SCAN, without phonons or spin–orbit coupling", "program": "VASP 6.6.1", "known_error": "We have no test on such magnets, and in our tests on 16 magnetic insulators of 3d metals, G₀W₀ from r²SCAN missed the measured gap, mostly an optical one, by 0.35 eV on average and by 1.1 at worst, and was usually too narrow, but in one more, which r²SCAN leaves nearly without a gap, it was 2.3 eV too narrow."}, "notes": ["The remaining notes are on the crystal's structure and ground state.", "The gap in r²SCAN+U may be too narrow, but a U on Mo or W can also open a gap in a crystal that is really a metal.", "r²SCAN+U can choose the wrong magnetic order, or give one to a crystal that really has none.", "With a U, an order of the d orbitals can distort a crystal far more than it really does."], "structure": {"origin_choice": 2, "cell": {"a": 7.288, "c": 10.278}, "sites": [["Y", "8c", 0, 0, 0], ["Mo", "8d", 0, 0, 0.5], ["O", "4a", 0, 0.25, 0.125], ["O", "8e", 0, 0.25, 0.4129], ["O", "16f", 0.2102, 0.0337, 0.6334]], "relaxed_in": "r²SCAN+U (U = 2.7 eV on Mo)", "starting_structure": "a measured one from the Crystallography Open Database"}, "values": {"band_gap_eV": null}, "ground_state": {"method": "r²SCAN+U", "program": "our DFT code", "energy_above_hull_meV_per_atom": 0, "band_gap_eV": 0.87, "magnetic_order": "ferromagnetic"}, "notes_on_the_results": {"notes": ["G₀W₀ gives no result, since VASP's run in r²SCAN ended with no gap, and so would screen the crystal as a metal.", "The remaining notes are on the crystal's structure and ground state.", "The crystal's relaxation began in space group Fd-3m with 22 atoms in the primitive cell, and didn't keep that symmetry.", "The gap depends on the magnetic order: on the k-points of the final runs in r²SCAN+U, an order with opposed spins at +9.6 meV per Mo has a gap about 0.3 eV wider than the given order's."]}, "run_times": {"this_property": ["VASP, ground state for G₀W₀, unfinished (22 atoms, 4 k-points): 5.0 min on 16 vCPUs (AMD EPYC)."]}}